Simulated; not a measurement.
{"formula": "BaSnSb", "space_group": "P-6m2", "property": "optical response and colour of a metal", "method": {"name": "r²SCAN+rVV10", "program": "dft", "known_error": "In our tests on 21 metals, its reflectance near 633 nm missed the measured one by 4 percentage points in the median, but by 19 to 28 in copper, TiN and AuAl₂, and in an earlier test by 38 in VN."}, "notes": ["The spectrum is that of independent particles, without local fields or spin–orbit coupling. The free electrons' damping isn't calculated, but taken as 0.1 eV. The transitions between bands are smeared by 0.1 eV, and their lifetimes, which would smooth peaks and dips, are left out.", "The lowest plasmon is taken as the first energy at which ε₁ rises through zero with an ε₂ under 2, or under 5 if that zero is sharp. The strongest peak of energy loss can lie far higher. Over 8 eV ε₁ often grazes zero, so the plasmon can be many eV wide, and another zero could have counted. Its energy hasn't been tested against measurement."], "structure": {"cell": {"a": 5.151, "c": 4.699}, "sites": [["Ba", "1a", 0, 0, 0], ["Sn", "1d", "1/3", "2/3", 0.5], ["Sb", "1f", "2/3", "1/3", 0.5]], "relaxed_in": "r²SCAN+rVV10", "starting_structure": "a calculated one from the Alexandria database"}, "values": {"unscreened_plasma_energy_of_free_electrons_eV": 4.05, "polarisation_of_plasmon_and_onset": "none, as they are those of the mean ε", "lowest_plasmon_eV": 10.75, "interband_onset_eV": null, "reflectance_percent": {"450 nm": 47, "550 nm": 42, "633 nm": 41, "650 nm": 41}, "permittivity_at_633_nm": {"ε1": 4.6, "ε2": 17}, "dip_in_reflectance": {"wavelength_nm": 700, "reflectance_percent": 40}, "interband_ε2": {"0.5 eV": 12, "0.75 eV": 19, "1 eV": 20, "1.25 eV": 14, "1.5 eV": 13, "2 eV": 16, "3 eV": 10, "5 eV": 5.9}, "colour_CIELAB": {"L*": 71, "a*": -1, "b*": -4, "C*": 4}, "sunlight_absorbed_by_an_opaque_piece_percent": 50, "daylight_through_a_10_nm_film_percent": 38, "width_of_hyperbolic_range_eV": 0.0, "absorption_of_a_small_sphere_in_water_um2_per_um3": {"400 to 700 nm": 14, "700 to 1350 nm": 12}, "mean_interband_ε2_from_800_to_2500_nm": 16}, "ground_state": {"method": "r²SCAN+rVV10", "program": "dft", "energy_above_hull_meV_per_atom": 104, "magnetic_order": "none"}, "notes_on_the_results": {"notes": ["A reflectance is a flat surface's at normal incidence, and the colour is that of its mirror reflection in daylight. They and ε are means over polarisations. The film is free-standing, and the sunlight is AM1.5G. The sphere is far smaller than the wavelength, and a value for a range is a mean over photon energy. The dip is the lowest clear local minimum from 390 to 750 nm, and its place is only rough.", "The crystal is so anisotropic that the film is calculated from the whole tensor of ε, and not from its mean. The film's value is the daylight that passes through flat grains which are much wider than the wavelength, averaged over all their orientations, for unpolarised light that falls face on. A single crystal 10 nm thick would pass 18 to 44%, depending on its orientation. A film whose grains are far smaller than its thickness would pass 29%, by Bruggeman's effective medium. We haven't tested either model of the grains against a measured film, and grains of a size between them can give a value outside both.", "The free electrons' plasma energy is 4.05 eV (4.0 across c and 4.1 along c). The mean ε₁ first rises through zero at 1.26 eV, but with an ε₂ of 14 that is too damped to count as a plasmon. The lowest zero that is sharp, or has little loss, is the plasmon at 10.75 eV.", "Up to 8 eV, the mean ε₂ of the transitions between bands has local peaks of 25 at 0.9 eV and 20 at 2.4 eV. It is already over 1 at 0.3 eV, the lowest energy that is looked at, so no onset is given. A clear window, in which it stays under 1 just above the plasmon, is looked for only where the plasmon lies under 5 eV.", "At 633 nm, by axis, ε is 5.9 + 23i across c and 1.9 + 3.5i along c. Depending on the polarisation, it reflects 53% across c and 19% along c, a contrast of 34 points.", "Between 0.5 and 5 eV, a small sphere of it in water absorbs with its most prominent peak at 1.44 eV, where its cross-section for each volume is 19 μm² per μm³ and ε is −2.9 + 3.4i for the polarisation that absorbs most. By 5 eV that cross-section has risen further, to 74. The sphere's plasmon needs ε₁ near −3.5 and a small ε₂.", "From 2.36 eV to 5.49 eV, ε₁ is negative for one polarisation and positive for another, and that is the widest of several such stretches. But to count as hyperbolic it has to be larger in size than ε₂ in both, and no such range is 0.05 eV wide. Within that stretch it comes nearest at 4.53 eV, where ε is −5.3 + 7.1i across c and 4.9 + 6.7i along c."]}, "run_times": {"this_property": ["r²SCAN+rVV10 single point with independent-particle optics (3 atoms, 9×9×9 k-mesh, 56 bands, k·p interpolation between the k-points): 39 s on 4 vCPUs (Intel Xeon)."]}}